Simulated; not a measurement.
{"formula": "Mg2AgGa3", "space_group": "Fmmm", "property": "optical response and colour of a metal", "method": {"name": "r²SCAN", "program": "dft", "known_error": "In our tests on 21 metals, its reflectance near 633 nm missed the measured one by 4 percentage points in the median, but by 19 to 28 in copper, TiN and AuAl₂, and in an earlier test by 38 in VN."}, "notes": ["The spectrum is that of independent particles, without local fields or spin–orbit coupling. The free electrons' damping isn't calculated, but taken as 0.1 eV. The transitions between bands are smeared by 0.1 eV, and their lifetimes, which would smooth peaks and dips, are left out.", "A reflectance is a flat surface's at normal incidence, and the colour is that of its mirror reflection in daylight. They and ε are means over polarisations. The film is free-standing and has that mean ε, and the sunlight is AM1.5G. The sphere is far smaller than the wavelength, and a value for a range is a mean over photon energy. The dip is the lowest clear local minimum from 390 to 750 nm, and its place is only rough.", "The lowest plasmon is taken as the first energy at which ε₁ rises through zero with an ε₂ under 2, or under 5 if that zero is sharp. The strongest peak of energy loss can lie far higher. Over 8 eV ε₁ often grazes zero, so the plasmon can be many eV wide, and another zero could have counted. Its energy hasn't been tested against measurement."], "values": {"unscreened_plasma_energy_of_free_electrons_eV": 7.13, "least_unscreened_plasma_energy_over_polarisations_eV": 5.73, "polarisation_of_plasmon_and_onset": "along a", "lowest_plasmon_eV": 12.75, "interband_onset_eV": null, "reflectance_percent": {"450 nm": 73, "550 nm": 77, "633 nm": 79, "650 nm": 78}, "permittivity_at_633_nm": {"ε1": -15, "ε2": 37}, "dip_in_reflectance": {"wavelength_nm": 500, "reflectance_percent": 68}, "interband_ε2": {"0.5 eV": 71, "0.75 eV": 38, "1 eV": 26, "1.25 eV": 21, "1.5 eV": 24, "2 eV": 35, "3 eV": 12, "5 eV": 2.9}, "plasmonic_quality_−ε1/ε2_at_633_nm": 0.4, "colour_CIELAB": {"L*": 90, "a*": 3, "b*": 2, "C*": 4}, "sunlight_absorbed_by_an_opaque_piece_percent": 24, "daylight_through_a_10_nm_film_percent": 12, "width_of_hyperbolic_range_eV": 0.0, "absorption_of_a_small_sphere_in_water_um2_per_um3": {"400 to 700 nm": 10, "700 to 1350 nm": 2.6}, "mean_interband_ε2_from_800_to_2500_nm": 31}, "structure": {"cell": {"a": 6.422, "b": 8.875, "c": 15.286}, "sites": [["Mg", "8f", 0.25, 0.25, 0.25], ["Mg", "8g", 0.2441, 0, 0], ["Ag", "8i", 0, 0, 0.1682], ["Ga", "8i", 0, 0, 0.3367], ["Ga", "16m", 0, 0.2485, 0.4171]], "relaxed_in": "r²SCAN", "starting_structure": "a calculated one from the Alexandria database"}, "ground_state": {"method": "r²SCAN", "program": "dft", "energy_above_hull_meV_per_atom": 39, "magnetic_order": "none"}, "notes_on_the_results": {"notes": ["The free electrons' plasma energy is 7.13 eV (9.2 along a, 6.0 along b and 5.7 along c). The plasmon is given for light polarised along a, where the crystal conducts best. With the transitions between bands, the lowest plasmon lies at 12.75 eV, where that polarisation's ε₁ rises through zero and ε₂, with the free electrons' part, is 0.46.", "Up to 8 eV, the mean ε₂ of the transitions between bands has a local peak of 40 at 1.8 eV. For light polarised along a, the ε₂ of the transitions between bands is already over 1 at 0.3 eV, the lowest energy that is looked at, so no onset is given. A clear window, in which it stays under 1 just above the plasmon, is looked for only where the plasmon lies under 5 eV.", "At 633 nm, by axis, ε is −19 + 3.9i along a, −16 + 52i along b and −9.7 + 56i along c. Depending on the polarisation, it reflects 92% along a, 73% along b and 71% along c, a contrast of 20 points by the unrounded values.", "Between 0.5 and 5 eV, a small sphere of it in water absorbs with its most prominent peak at 3.33 eV, where its cross-section for each volume is 29 μm² per μm³ and ε is −3.9 + 5.9i for the polarisation that absorbs most. By 5 eV that cross-section has risen further, to 96. The sphere's plasmon needs ε₁ near −3.5 and a small ε₂.", "From 1.27 eV to 1.87 eV, ε₁ is negative for one polarisation and positive for another. But to count as hyperbolic it has to be larger in size than ε₂ in both, and no such range is 0.05 eV wide. Within that stretch it comes nearest at 1.64 eV, where ε is −31 + 5.1i along a, 11 + 50i along b and 16 + 37i along c."]}, "run_times": {"this_property": ["r²SCAN single point with independent-particle optics (12 atoms, 297 k-points, 145 bands, k·p interpolation between the k-points): 3.9 min on 4 vCPUs (Intel Xeon)."]}}